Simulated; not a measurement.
{"title": "Further dissociation, on bare Mo(110): first W(CO)₆ dissociates at its bond to CO; and in this step the fragment gives CO to the face", "sort": "further dissociation", "process": "Steps of this sort occur in chemical vapour and atomic layer deposition. These molecules and this surface are one of many combinations that were calculated for comparison, and need not be a working process.", "equation": "W(CO)₅* → W(CO)₄* + CO*", "notation": "A star marks what is bound to the surface. CO is carbonyl.", "surface": "bare Mo(110), carrying the product of W(CO)₆ → W(CO)₅* + CO*. Its W atom is bonded to four Mo of the face's own", "molecules": ["W(CO)₆, hexacarbonyltungsten"], "series": [{"series": "on several surfaces: first W(CO)₆ dissociates at its bond to CO; and in this step the fragment gives CO to the face", "what_changes": "the surface", "here": "bare Mo(110)"}, {"series": "on bare Mo(110): first WL₆ dissociates at its bond to L; and in this step the fragment gives L to the face", "what_changes": "the ligand L", "here": "CO"}, {"series": "on bare Mo(110): W(CO)₆ loses one CO after another, the first as it arrives from the gas", "what_changes": "the number of ligands already lost", "here": 1}], "method": {"slab": "The slab was cut from the bulk crystal, with 4 atomic layers. The lowest 2 are held at the bulk's places. The cell has r²SCAN+rVV10's own lattice constants. For this record DFT relaxed all but the 32 held atoms of the slab's 77 (Mo₆₄WC₆O₆), in a periodic cell of 10.89 by 10.89 Å at 109° (1.12 nm²) that is 25 Å high.", "dft": "Plane-wave PAW DFT in our DFT code, with a cutoff of 540 eV (around which the plane waves fade out), a 3×3 mesh of k-points centred on Γ, Gaussian smearing of 0.2 eV and a dipole correction. Structures were converged on r²SCAN+rVV10's own forces, to 0.03 eV/Å unless a doubt says otherwise, by our optimiser, in which a learned potential only chooses the next point. Each energy is then a single point with a search for lower electronic states, magnetic ones included. The values in rev-vdW-DF2 and RPBE are such single points on r²SCAN+rVV10's structures, and not those methods' own minima or saddles. RPBE has no dispersion term, so can put a state that dispersion binds, as it does a large adsorbed molecule, far too high.", "search": "Paths were searched with the potential PET-MAD (PET-MAD-S 1.6, learned from r²SCAN without spin), with D3(BJ) added. From 12 choices of reacting atoms it relaxed 224 poses with the bonds half made, tried to climb from 39 of them to saddles, and drove the bonds from 20 other starts, and found 11 paths, repeats included. The choices were of these sorts: towards a Mo atom bonded to two C, ten Mo and one W; towards a Mo atom bonded to one C, ten Mo, one O and one W; towards a Mo atom bonded to one C, ten Mo and one O; towards a Mo atom bonded to one C, ten Mo and one W; towards a Mo atom bonded to one C and ten Mo. A second learned potential made 162 further searches for saddles. The path that is given began as the second potential's proposal. 5 of the lowest paths were then tried in DFT. The record gives one that runs downhill from the gas if there is one, and otherwise the lowest, preferring those without side reactions. Each saddle has a negative curvature in DFT, and was followed down on both sides. A lower path, or another reaction altogether, may exist.", "zero_point_terms": "They are harmonic, from the vibrations of 8 atoms at and around the reacting bonds, with all the others held. Each is for r²SCAN+rVV10's own states, and needn't suit a method whose value is between others.", "warnings": "The optimiser's points go through the program's interface for dynamics, which can warn of a trajectory's energy whenever the search jumps to an unrelated structure. A real change of electronic state at a given structure shows against its single point, and is then listed as a doubt."}, "known_errors": ["This sort of step hasn't been checked against measurements. Where 17 of our saddles' energies from the gas were set against experiments, mostly for small molecules on silicon and metals, r²SCAN+rVV10 was off by 0.38 eV on average (70% of their mean size), and too low in 16. On the same structures the error was 0.30 eV (55%) in rev-vdW-DF2, 0.28 eV (51%) in RPBE.", "In 97 random steps of this kind, searched with one potential, a second search with twice the tries found a path more than 0.1 eV lower, or one with no barrier, in 16, where barriers averaged 0.9 eV. Three slower ones hadn't ended, and neither search can find a mechanism that wasn't among its routes.", "On our structures, mostly of non-metals, VASP's single points repeated 133 of r²SCAN+rVV10's barriers to 0.008 eV on average (1% of their mean size), and 159 reaction energies to 0.012 eV (1%). A finer k-mesh moved such values by under 0.01 eV on average (under 1%), and by 0.17 eV at most.", "Energies are electronic ones, extrapolated to no smearing, with no zero-point, thermal or entropy terms and no spin–orbit coupling. They hold for this slab and coverage, and the slab's size wasn't varied for this case."], "reacting_bonds": {"site_and_mechanism": "towards a Mo atom bonded to one C, ten Mo, one O and one W", "bonds_to_break": ["W65–C70"], "pairs_that_the_search_drew_together": ["C70–Mo62"]}, "outcome": "Two saddles were found on the path. The path's end lies 0.06 eV above saddle 2, so the whole step needs more than its barrier. The path's largest rise is from intermediate 1 to the path's end.", "values": [{"quantity": "barrier, for a part of the step", "definition": "The energy of saddle 2 less that of intermediate 1. It's the path's largest rise from a minimum to a later saddle. In RPBE, another of the path's saddles or minima gives a larger value, which is the one given.", "eV": {"r²SCAN+rVV10": 0.5, "rev-vdW-DF2": 0.45, "RPBE": 0.47}, "agreement": "The slab's 2 methods with dispersion span 0.05 eV, or 10% of r²SCAN+rVV10's value.", "zero_point_term_to_add_eV": {"r²SCAN+rVV10": -0.02}}, {"quantity": "largest rise", "definition": "Each method's own largest rise from one state to a later one, between the reactants and the products, among the states that it calculated. In r²SCAN+rVV10 it's from intermediate 1 to the path's end.", "eV": {"r²SCAN+rVV10": 0.56, "rev-vdW-DF2": 0.49, "RPBE": 0.47}, "agreement": "The slab's 2 methods with dispersion span 0.07 eV, or 13% of r²SCAN+rVV10's value.", "zero_point_term_to_add_eV": {"r²SCAN+rVV10": -0.01}}, {"quantity": "reaction energy"}, {"quantity": "reaction energy to the lowest product found"}], "notes": ["Where two minima follow each other on the path, the saddle between them wasn't located. They can differ in conformation or in bonding.", "No rate is given, since the barrier or the vibrations that were calculated don't support one."], "states": {"about": "All of these are r²SCAN+rVV10's, unless a key names another method. An atom's number is its place in the cell, and a bonded neighbour is any atom within about 1.3 times the sum of the covalent radii, which at a saddle can be a mere contact. Energies count from the surface before the step, with any arriving gas far away. An imaginary wavenumber is from DFT's curvature along a direction that the optimiser's model gave, so its size is a lower limit. Stiff vibrations are the harmonic ones above 1300 cm⁻¹, of the atoms around the reacting bonds alone. A d band's centre is taken from 10 eV below the Fermi level to 5 eV above. The dipole is the whole cell's, and is positive where its positive end is on top.", "in_order": [{"state": "the surface before the step", "is": "a minimum", "energy_eV": 0.0, "lengths_Å": {"W65–C70": 2.04, "C70–Mo62": 3.41}, "stiff_vibrations_per_cm": [1605, 2055], "bonded_neighbours_Å": {"Mo62": "C66 2.18, O67 2.36, 10 Mo at 2.61 to 3.21, W65 3.13", "W65": "C74 2.03, C70 2.04, C76 2.12, C66 2.15, C72 2.20, Mo58 2.63, Mo63 2.74, Mo59 2.89, Mo62 3.13", "C70": "O71 1.14, W65 2.04"}, "bader_charges_e": {"Mo62": 0.29, "W65": 1.36, "C70": 0.89}, "work_function_eV": 5.12, "d_band_centres_from_the_fermi_level_eV": {"Mo62": -0.47, "W65": -0.88}, "dipole_e_Å": -0.2}, {"state": "the path's start", "is": "a minimum", "energy_eV": -0.21, "lengths_Å": {"W65–C70": 2.49, "C70–Mo62": 2.21}, "stiff_vibrations_per_cm": [1375, 1614], "bonded_neighbours_Å": {"Mo62": "C70 2.21, C66 2.22, O67 2.37, 10 Mo at 2.70 to 3.14, W65 3.01", "W65": "C74 2.05, C72 2.11, C66 2.12, C76 2.15, C70 2.49, O71 2.20, Mo58 2.62, Mo63 2.67, Mo59 2.90, Mo62 3.01", "C70": "O71 1.26, Mo51 2.11, Mo62 2.21, Mo63 2.40, W65 2.49"}, "bader_charges_e": {"Mo62": 0.43, "W65": 1.5, "C70": 0.13}, "work_function_eV": 5.16, "dipole_e_Å": -0.23, "other_bonds_since_the_reactants": "Mo51–C70, Mo63–C70 and W65–O71 formed"}, {"state": "saddle 1", "is": "a saddle", "energy_eV": -0.19, "lengths_Å": {"W65–C70": 2.48, "C70–Mo62": 2.19}, "imaginary_wavenumber_per_cm": 81, "stiff_vibrations_per_cm": [1365, 1613], "bonded_neighbours_Å": {"Mo62": "C70 2.19, C66 2.22, O67 2.37, 10 Mo at 2.70 to 3.15, W65 3.01", "W65": "C74 2.05, C72 2.12, C66 2.13, C76 2.15, C70 2.48, O71 2.20, Mo58 2.62, Mo63 2.67, Mo59 2.90, Mo62 3.01", "C70": "O71 1.26, Mo51 2.12, Mo62 2.19, Mo63 2.38, W65 2.48"}, "bader_charges_e": {"Mo62": 0.43, "W65": 1.5, "C70": 0.12}, "work_function_eV": 5.17, "dipole_e_Å": -0.23, "other_bonds_since_the_reactants": "Mo51–C70, Mo63–C70 and W65–O71 formed"}, {"state": "intermediate 1", "is": "a minimum", "energy_eV": -0.29, "lengths_Å": {"W65–C70": 2.47, "C70–Mo62": 2.17}, "stiff_vibrations_per_cm": [1346, 1612], "bonded_neighbours_Å": {"Mo62": "C70 2.17, C66 2.22, O67 2.36, 10 Mo at 2.70 to 3.17, W65 3.02", "W65": "C74 2.04, C72 2.11, C66 2.14, C76 2.17, C70 2.47, O71 2.19, Mo58 2.62, Mo63 2.69, Mo59 2.90, Mo62 3.02", "C70": "O71 1.26, Mo51 2.14, Mo62 2.17, Mo63 2.36, W65 2.47"}, "bader_charges_e": {"Mo62": 0.45, "W65": 1.52, "C70": 0.09}, "work_function_eV": 5.13, "dipole_e_Å": -0.21, "other_bonds_since_the_reactants": "Mo51–C70, Mo60–O77, Mo63–C70 and W65–O71 formed"}, {"state": "saddle 2", "is": "a saddle", "energy_eV": 0.21, "lengths_Å": {"W65–C70": 3.29, "C70–Mo62": 2.35}, "imaginary_wavenumber_per_cm": 103, "stiff_vibrations_per_cm": [1591, 1690], "bonded_neighbours_Å": {"Mo62": "C66 2.20, C70 2.35, O67 2.39, 10 Mo at 2.67 to 3.16, W65 3.09", "W65": "C74 2.03, C72 2.06, C66 2.10, C76 2.16, Mo58 2.59, Mo63 2.72, Mo59 2.84, Mo62 3.09", "C70": "O71 1.19, Mo51 2.05, Mo62 2.35, Mo50 2.64"}, "bader_charges_e": {"Mo62": 0.39, "W65": 1.34, "C70": 0.42}, "work_function_eV": 5.19, "dipole_e_Å": -0.25, "other_bonds_since_the_reactants": "Mo50–C70, Mo51–C70 and Mo60–O77 formed"}, {"state": "intermediate 2", "is": "a minimum", "energy_eV": 0.09, "lengths_Å": {"W65–C70": 4.02, "C70–Mo62": 2.66}, "other_bonds_since_the_reactants": "Mo50–C70, Mo51–C70 and Mo60–O77 formed"}, {"state": "the path's end", "is": "a minimum", "energy_eV": 0.27, "lengths_Å": {"W65–C70": 3.46, "C70–Mo62": 2.02}, "stiff_vibrations_per_cm": [1590, 1813], "bonded_neighbours_Å": {"Mo62": "C70 2.02, C66 2.20, O67 2.35, 10 Mo at 2.65 to 3.24, W65 3.02", "W65": "C74 2.04, C72 2.08, C66 2.09, C76 2.11, Mo58 2.59, Mo63 2.71, Mo59 2.84, Mo62 3.02", "C70": "O71 1.17, Mo62 2.02, Mo50 2.42, Mo51 2.64"}, "bader_charges_e": {"Mo62": 0.57, "W65": 1.3, "C70": 0.53}, "work_function_eV": 5.23, "dipole_e_Å": -0.27, "other_bonds_since_the_reactants": "Mo50–C70 and Mo51–C70 formed"}]}, "structures": {"about": "Positions in Å of the reacting groups and the atoms that hold them, with the vacuum along +z. The slab is periodic in its plane, so two bonded atoms may be printed a cell apart. The minima and saddles are r²SCAN+rVV10's.", "the path's start": "Mo50 6.39 -2.61 12.62; Mo51 5.41 -0.04 12.78; Mo62 3.62 -2.52 12.63; Mo63 2.77 0.04 12.52; W65 1.72 -1.26 14.60; C70 4.16 -1.02 14.16; O71 3.77 -1.07 15.36", "saddle 1": "Mo50 6.39 -2.60 12.62; Mo51 5.41 -0.03 12.78; Mo62 3.61 -2.50 12.63; Mo63 2.78 0.08 12.54; W65 1.70 -1.25 14.59; C70 4.13 -1.02 14.16; O71 3.75 -1.06 15.36", "saddle 2": "Mo50 6.35 -2.60 12.60; Mo51 5.48 0.01 12.76; Mo62 3.56 -2.47 12.64; Mo63 2.81 0.09 12.62; W65 1.50 -1.25 14.60; C70 4.78 -1.23 14.23; O71 4.57 -1.52 15.37", "the path's end": "Mo50 6.40 -2.60 12.58; Mo51 5.48 0.02 12.63; Mo62 3.67 -2.43 12.85; Mo63 2.78 0.06 12.59; W65 1.52 -1.23 14.61; C70 4.91 -1.90 14.35; O71 5.47 -1.87 15.39"}, "run_times": ["search for the lowest product with the learned potential PET-MAD and D3(BJ), 2 runs (77 atoms): 342 to 396 s each on 16 vCPUs (AMD EPYC).", "first guesses at the step's saddles with the learned potential PET-MAD and D3(BJ), 2 runs (77 atoms): 275 to 340 s each on 16 vCPUs (AMD EPYC).", "relaxations with a learned potential, and not DFT, 2 runs (77 atoms): 20 to 117 s each on one shared H100.", "checks of the proposed structures with the learned potential PET-MAD and D3(BJ), 3 runs (77 atoms): 28 to 94 s each on 8 vCPUs (AMD EPYC).", "r²SCAN+rVV10 relaxation in our DFT code, with the learned potential PET-MAD choosing the steps, 9 runs (64 to 77 atoms): 118 to 842 s each on 16 vCPUs (AMD EPYC, Intel Xeon).", "r²SCAN+rVV10 single point in our DFT code, with a search for lower electronic states, 15 runs (64 to 77 atoms): 558 to 1,923 s each on 16 vCPUs (AMD EPYC, AMD EPYC 9755, AMD EPYC 9R45, Intel Xeon).", "r²SCAN+rVV10 relaxation of a molecule in our DFT code, with the learned potential PET-MAD choosing the steps, 2 runs (13 atoms): 105 to 215 s each on 8 vCPUs (AMD EPYC).", "r²SCAN+rVV10 single point of a molecule in our DFT code, with a search for lower electronic states (13 atoms): 50 s on 8 vCPUs (AMD EPYC).", "search for the step's paths with the learned potential PET-MAD and D3(BJ) (77 atoms): 6,260 s on 16 vCPUs (AMD EPYC).", "searches for saddles and their ends with a learned potential, and not DFT, 3 runs (77 atoms): 16 to 258 s each on one shared H100.", "turning groups about their bonds, with no energies: 2 s on 4 vCPUs (AMD EPYC).", "r²SCAN+rVV10 search for saddles and their ends in our DFT code, with the learned potential PET-MAD choosing the steps (77 atoms): 12,772 s on 16 vCPUs (Intel Xeon).", "rev-vdW-DF2 single point in our DFT code, with a search for lower electronic states, 2 runs (77 atoms): 289 to 647 s each on 16 vCPUs (AMD EPYC, Intel Xeon).", "RPBE single point in our DFT code, with a search for lower electronic states, 2 runs (77 atoms): 588 to 1,161 s each on 16 vCPUs (Intel Xeon).", "rev-vdW-DF2 single points on 5 structures in our DFT code, with a search for lower electronic states (77 atoms): 2,006 s on 16 vCPUs (AMD EPYC).", "RPBE single points on 5 structures in our DFT code, with a search for lower electronic states (77 atoms): 1,528 s on 16 vCPUs (AMD EPYC).", "r²SCAN+rVV10 force constants by finite differences in our DFT code, 6 runs (77 atoms): 1,570 to 5,681 s each on 16 vCPUs (AMD EPYC, Intel Xeon, Intel Xeon 6975P-C)."]}